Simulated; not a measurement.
{"formula": "Bi4Ti3O12", "space_group": "I4/mmm", "property": "Bader charges", "method": {"name": "r²SCAN, with Bader's analysis of the density", "program": "our DFT code", "known_error": "In our tests on over 100 crystals, our DFT code's and VASP's mean charges of an element differed by 0.01 e in the median, and by about 0.3 e at most, in perchlorates, where our DFT code's match a calculation with all the electrons."}, "notes": ["Sites are numbered by element in the order of the structure's list, and are given only where an element's atoms differ by 0.05 e or more.", "A Bader charge is not an oxidation state: in a salt it's usually smaller, and in an alloy it also counts how the atoms share the space.", "Our own script averages the atoms' charges, and gives any maximum of the density on a bond between two like atoms of a non-metal or metalloid to those atoms.", "The values leave out spin–orbit coupling.", "The remaining notes are on the crystal's structure and ground state.", "The gap in r²SCAN is typically 20 to 30% too narrow, by our tests.", "With spin–orbit coupling a gap in r²SCAN is usually too narrow, so it needn't be nearer the real one than the gap without."], "structure": {"cell": {"a": 3.811, "c": 32.764}, "sites": [["Bi", "4e", 0, 0, 0.2886], ["Bi", "4e", 0, 0, 0.4332], ["Ti", "2a", 0, 0, 0], ["Ti", "4e", 0, 0, 0.128], ["O", "4c", 0, 0.5, 0], ["O", "4d", 0, 0.5, 0.25], ["O", "4e", 0, 0, 0.0598], ["O", "4e", 0, 0, 0.1822], ["O", "8g", 0, 0.5, 0.1156]], "relaxed_in": "r²SCAN", "starting_structure": "a calculated one from the Materials Project"}, "values": {"mean_charges_e": {"Bi": 2.0, "Ti": 2.33, "O": -1.25}, "charges_of_unlike_sites_e": {"O1": -1.27, "O2": -1.22, "O3": -1.3, "O4": -1.2, "O5": -1.26}, "mean_basin_volumes_Å3": {"Bi": 17.6, "Ti": 6.7, "O": 12.3}}, "ground_state": {"method": "r²SCAN", "program": "our DFT code", "energy_above_hull_meV_per_atom": 58, "magnetic_order": "none"}, "notes_on_the_results": {"notes": ["The remaining notes are on the crystal's structure and ground state.", "The crystal lies 58 meV per atom above another structure of this formula, one from the Materials Project in space group Pc."]}, "run_times": {"this_property": ["Our DFT code, r²SCAN single point with Bader charges (19 atoms, 200 k-points): 11 s on 4 vCPUs (AMD EPYC)."]}}